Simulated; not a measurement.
{"material": "amorphous Zn₅₆Si₂₄Sn₂₀ oxide", "family": "amorphous oxide semiconductors", "design": {"base": "Zn", "second": "Si", "second_percent": 24, "third": "Sn", "third_percent": 20, "fourth": null, "fourth_percent": 0}, "nominal_atomic_percent": {"O": 59.02, "Si": 9.84, "Sn": 8.2, "Zn": 22.95}, "method": "One cell of this glass, which learned potentials quenched from the melt and DFT then relaxed. One cell's values scatter about the glass's. Springs kept the hot anions from pairing. So fast a quench leaves more disorder than a real glass has, and the composition may really crystallise or unmix. VASP then calculated the cells in r²SCAN+rVV10 at one k-point, without spin. A cell counts as relaxed if no force is over 0.15 eV/Å. A learned potential proposes how the ions follow a strain or a field, and directions in which it slides are pinned. That can leave one cell's modulus a fifth too high. The moduli are Voigt's averages, an upper bound. Neighbours are counted within 1.32 times the cation's usual distance to its three nearest anions, and their means are over the cations. The mean bond length averages each kind of bond's median. The formation energy is from the elements' crystals and molecules, whose runs had their own cutoff and k-meshes, with no correction. The electrons' responses are plain r²SCAN's. ε∞ is from our DFT code, by perturbation theory on a 3×3×3 mesh, with the cells as VASP had relaxed them. The ions' part of κ is VASP's, with Born charges from a finite field at one k-point. The spectrum is VASP's, of independent electrons on a 3×3×3 mesh, with the empty bands raised by HSE06's shift. Tauc's line is fitted where α is 30,000 to 200,000 per cm, and no gap is given where it ends well below the cells' lowest transitions. The index is at 633 nm, from our DFT code's ε∞, with that spectrum's dispersion.", "check_against_measurements": {"summary": "Against measurements on dense films and bulk glasses of oxides and oxynitrides, this method's mean error, and its root-mean-square error in a change, were: density 1% low and 5% (45 cases); Young's modulus 18% low and 21% (29 cases); index 1% high and 3% (34 cases); dielectric constant κ 3% low and 37% (76 cases); Tauc gap 13% low and 23% (31 cases, and 1 with no value). Over amorphous materials of all sorts, they were 1% high and 2% for 50 bond lengths, and 1% high and 13% for 53 coordination numbers. No formation energy or thermal conductivity was compared. Those cases had ε∞ from VASP's finite field at one k-point, so the index and κ with our DFT code's ε∞ haven't been compared with measurements.", "properties": {"density": {"bar": "met", "least_change_taken_as_resolved": "12%"}, "Young's modulus": {"bar": "missed, with an error in a change of 21% (23% among films), against a bar of 11% and 64% for predicting no change", "least_change_taken_as_resolved": "26%"}, "refractive index": {"bar": "missed, with an error in a change of 4.1% among films, against a bar of 3.5% and 19% for predicting no change", "least_change_taken_as_resolved": "7%"}, "dielectric constant κ": {"bar": "missed, with an error in a change of 37% (45% among films), against a bar of 15% and 90% for predicting no change", "least_change_taken_as_resolved": "57%"}, "mean bond length": {"bar": "missed, with an error in a change of 2.7% among films, against a bar of 2% and 22% for predicting no change", "least_change_taken_as_resolved": "4%"}, "mean coordination number": {"bar": "missed, with an error in a change of 13% (15% among films), against a bar of 10% and 69% for predicting no change", "least_change_taken_as_resolved": "17%"}}}, "atoms_in_the_cell": {"O": 59, "Si": 10, "Sn": 8, "Zn": 23}, "density_g_per_cm3": 4.911, "youngs_modulus_gpa": 98.236, "mean_coordination": 4.463, "mean_bond_length_angstrom": 1.929, "formation_energy_ev_per_atom": -2.027, "static_dielectric_constant": 10.479, "refractive_index": 1.894, "bulk_modulus_gpa": 93.229, "shear_modulus_gpa": 37.087, "electronic_dielectric_constant": 3.476, "hse06_gap_between_levels_at_gamma_ev": 3.286, "failures": [], "structure_from_the_learned_potential": {"cubic_cell_side_angstrom": 10.754, "positions_angstrom": {"O": [[8.008, 10.049, 2.571], [1.272, 10.45, 4.704], [6.301, 3.152, 2.841], [4.401, 8.32, 9.084], [8.762, 6.409, 5.361], [7.128, 8.483, 4.532], [1.857, 8.087, 3.64], [5.454, 3.187, 8.464], [2.765, 0.549, 9.618], [3.797, 2.328, 3.348], [2.45, 4.106, 4.777], [6.86, 9.385, 8.959], [3.839, 4.988, 2.039], [5.898, 1.109, 4.566], [1.255, 2.141, 3.849], [8.928, 0.978, 5.266], [6.366, 7.53, 10.724], [5.048, 8.297, 2.691], [9.941, 6.914, 8.117], [0.782, 5.486, 2.967], [3.021, 10.17, 7.141], [5.261, 9.884, 0.208], [1.835, 6.379, 9.738], [4.22, 9.145, 5.149], [0.957, 5.072, 6.715], [2.676, 10.629, 1.612], [3.812, 6.29, 4.455], [1.408, 8.974, 10.141], [5.744, 6.665, 6.461], [0.575, 1.555, 7.104], [6.338, 0.435, 7.042], [10.487, 1.693, 10.135], [3.959, 5.121, 7.713], [8.759, 0.056, 0.219], [9.26, 3.638, 8.454], [2.502, 7.322, 6.784], [9.546, 8.581, 4.53], [9.307, 1.592, 2.358], [0.43, 9.095, 6.77], [5.388, 0.807, 2.005], [8.377, 9.509, 6.873], [9.016, 7.157, 2.63], [0.223, 7.271, 1.018], [2.774, 7.484, 1.182], [6.95, 3.776, 5.942], [8.608, 6.034, 0.036], [7.878, 2.487, 10.679], [10.661, 4.288, 0.255], [6.285, 4.916, 0.552], [1.675, 2.361, 0.866], [4.338, 2.684, 0.098], [8.401, 0.815, 8.559], [10.686, 10.187, 1.906], [8.927, 4.345, 2.797], [1.567, 3.32, 9.07], [6.816, 6.18, 3.726], [6.999, 5.696, 8.852], [3.297, 1.805, 5.889], [9.882, 3.626, 5.37]], "Si": [[5.717, 8.756, 9.888], [0.725, 3.018, 10.479], [8.217, 7.303, 4.043], [1.539, 7.49, 0.079], [2.672, 2.53, 4.583], [7.47, 10.399, 7.871], [9.169, 0.081, 1.786], [7.017, 6.069, 10.458], [8.856, 1.374, 10.005], [5.397, 1.869, 3.247]], "Sn": [[2.206, 8.97, 5.635], [9.918, 5.625, 1.591], [5.356, 7.542, 4.589], [9.569, 7.956, 6.511], [5.966, 4.783, 7.334], [2.613, 6.296, 2.853], [4.048, 0.746, 0.41], [0.004, 3.409, 7.277]], "Zn": [[2.362, 1.164, 7.604], [3.096, 3.377, 1.562], [2.941, 5.416, 6.075], [9.158, 5.42, 8.983], [8.157, 4.592, 4.657], [3.543, 3.608, 8.962], [4.263, 7.147, 7.637], [8.005, 2.978, 1.823], [6.205, 9.671, 2.08], [5.759, 5.069, 2.454], [7.203, 1.859, 5.94], [8.148, 10.141, 4.591], [3.326, 9.0, 2.372], [0.532, 4.733, 4.688], [6.158, 3.237, 10.233], [1.379, 0.44, 2.966], [10.594, 0.126, 6.027], [10.727, 8.365, 2.877], [2.766, 9.404, 8.857], [1.111, 0.012, 0.135], [4.658, 0.164, 5.969], [9.992, 2.19, 4.072], [1.114, 6.564, 8.028]]}}, "structure_relaxed_by_dft": {"cubic_cell_side_angstrom": 10.754, "positions_angstrom": {"O": [[8.005, 10.04, 2.564], [1.283, 10.457, 4.7], [6.301, 3.151, 2.843], [4.399, 8.321, 9.079], [8.771, 6.411, 5.363], [7.129, 8.488, 4.536], [1.856, 8.08, 3.651], [5.456, 3.188, 8.463], [2.767, 0.553, 9.607], [3.795, 2.325, 3.353], [2.443, 4.118, 4.764], [6.863, 9.386, 8.961], [3.846, 4.991, 2.042], [5.901, 1.103, 4.569], [1.247, 2.147, 3.847], [8.924, 0.984, 5.268], [6.368, 7.531, 10.722], [5.047, 8.288, 2.692], [9.938, 6.917, 8.126], [0.778, 5.489, 2.969], [3.022, 10.175, 7.132], [5.256, 9.89, 0.203], [1.851, 6.372, 9.73], [4.223, 9.145, 5.145], [0.944, 5.067, 6.713], [2.664, 10.623, 1.608], [3.824, 6.286, 4.459], [1.412, 8.968, 10.136], [5.746, 6.67, 6.461], [0.578, 1.554, 7.102], [6.332, 0.44, 7.051], [10.502, 1.682, 10.136], [3.953, 5.129, 7.719], [8.762, 0.056, 0.205], [9.264, 3.621, 8.471], [2.496, 7.317, 6.773], [9.547, 8.577, 4.527], [9.303, 1.585, 2.35], [0.432, 9.094, 6.764], [5.374, 0.803, 2.008], [8.375, 9.503, 6.871], [9.016, 7.153, 2.626], [0.228, 7.264, 1.013], [2.775, 7.481, 1.19], [6.941, 3.779, 5.941], [8.609, 6.028, 0.042], [7.885, 2.49, 10.674], [10.663, 4.283, 0.257], [6.283, 4.915, 0.556], [1.683, 2.359, 0.876], [4.338, 2.685, 0.094], [8.411, 0.817, 8.548], [10.685, 10.182, 1.898], [8.935, 4.339, 2.803], [1.581, 3.317, 9.075], [6.823, 6.183, 3.729], [6.999, 5.694, 8.85], [3.293, 1.823, 5.898], [9.871, 3.623, 5.37]], "Si": [[5.717, 8.757, 9.888], [0.737, 3.015, 10.48], [8.222, 7.31, 4.041], [1.548, 7.483, 0.077], [2.665, 2.537, 4.584], [7.473, 10.398, 7.871], [9.165, 0.073, 1.775], [7.017, 6.068, 10.458], [8.865, 1.38, 9.994], [5.396, 1.866, 3.249]], "Sn": [[2.211, 8.975, 5.632], [9.919, 5.622, 1.593], [5.36, 7.545, 4.591], [9.573, 7.957, 6.514], [5.961, 4.787, 7.337], [2.616, 6.291, 2.863], [4.032, 0.747, 0.412], [10.739, 3.4, 7.261]], "Zn": [[2.37, 1.177, 7.616], [3.104, 3.378, 1.57], [2.936, 5.412, 6.075], [9.176, 5.411, 8.996], [8.152, 4.599, 4.661], [3.546, 3.617, 8.981], [4.255, 7.15, 7.635], [8.004, 2.981, 1.82], [6.2, 9.665, 2.073], [5.766, 5.075, 2.458], [7.202, 1.866, 5.943], [8.139, 10.15, 4.586], [3.32, 9.003, 2.386], [0.512, 4.755, 4.694], [6.159, 3.233, 10.234], [1.372, 0.446, 2.959], [10.596, 0.13, 6.02], [10.734, 8.359, 2.869], [2.771, 9.412, 8.855], [1.087, 0.001, 0.127], [4.659, 0.164, 5.98], [9.985, 2.191, 4.061], [1.116, 6.562, 8.024]]}}, "run_times": ["r²SCAN response to a field in our DFT code, 4 runs (100 atoms): 25 to 33 s each on one H100."]}